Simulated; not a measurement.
{"material": "Al0.75Sc0.25N with La on 16.7% of the cation sites, as a (0001) film at +3% biaxial strain", "wanted": "its permittivity, stiffness and piezoelectric constants", "series": ["Wurtzites with 8 La on cation sites, in a cell of 48 formula units, as a film at +3% strain: the host changes", "Al0.75Sc0.25N with 8 X on cation sites, in a cell of 48 formula units, as a film at +3% strain: the element X changes", "Al0.75Sc0.25N with n La on cation sites, in a cell of 48 formula units, as a film at +3% strain: the number n changes", "Al0.75Sc0.25N with 8 La on cation sites, in a cell of 48 formula units, as a film: the strain changes"], "method": "Plane-wave PAW DFT in our DFT code, at 0 K, in a neutral periodic cell of 48 formula units, Al28Sc12La8N48, with a smooth cutoff centred at 570 eV (510 in HSE06). Structures were searched with the learned potential PET-MAD, and relaxed on the forces of r²SCAN+rVV10. The cations are in one fixed quasi-random arrangement. The film is a bulk cell with no surfaces, whose plane is held at this strain from the same composition's stress-free wurtzite phase (positive is tensile). Its height is free. Values in r²SCAN, PBEsol and LDA are each relaxed again in that functional, on its own lattice. Gaps are between the last filled and the first empty level on four k-points that include Γ, after a search for lower electronic states, and HSE06's are on the r²SCAN+rVV10 structures. Optical permittivities and Born charges are by perturbation theory, on k-points that our DFT code refines. The ions' harmonic response, the stiffness and the Berry phases are by finite differences on the k-point (¼, ¼, ¼).", "definitions": "Permittivities are relative and at fixed strain, stiffnesses are at fixed field, and piezoelectric constants are the proper ones. All are those of one domain, with no part from moving walls, hopping defects or a change of phase. Axis 3 is c, from a cation to the anion that it bonds along c, and the tensors are averaged about it. d33f = e33/C33 and e31f = e31 − e33·C13/C33 are a clamped film's, kt² = e33²/(e33² + ε₀·ε33·C33), and the sound speed is the longitudinal one at open circuit. Stiffnesses are the slopes of the stress in the strained state, and C13 is that of σ3. The effective polar frequency is that at which one vibration with all the Born charges' strength would give the ions' part of the permittivity. The shifts are means along axis 3, for a field or a strain along it, and linearity is tested only there. Coordinations are Hoppe's effective ones.", "known_errors": ["Mean errors of r²SCAN+rVV10 against measurements at room temperature, with marks that were set beforehand: undoped wurtzites' stiffness, 5% on 15 values (mark 10%); undoped wurtzites' piezoelectric constants, 17% on 6 values (mark 20%); undoped wurtzites' static permittivity, 8% on 5 values (mark 15%); AlScN's stiffness, 5% on 14 values (mark 10%) and 8% on 6 changes with doping (mark 50%); AlScN's piezoelectric constants e, 10% on 11 values (mark 20%) and 22% on 2 changes with doping (mark 50%); AlScN's piezoelectric constants d, 13% on 7 values (mark 30%); d33 in wurtzite alloys other than AlScN, 57% on 4 values (mark 30%), which misses; their gain in d33, 37% on 6 changes with doping (mark 50%); AlN alloys' coupling, 36% on 7 values (mark 30%) and 65% on 2 changes with doping (mark 50%), which misses; AlN alloys' sound speed, 6% on 5 values (mark 7%) and 20% on 3 changes with doping (mark 50%); AlN alloys' static permittivity, 19% on 8 values (mark 20%); wurtzites' optical permittivity, 12% on 11 values (mark 10%) and 37% on 5 changes with doping (mark 50%), which misses.", "For AlN and its alloys alone, the sizes were off by these amounts: static permittivity −35 to +15% (9 values); constants e −13 to +24% (14 values); constants d −22 to +28% (9 values); coupling −4 to +94% (7 values); stiffness −16 to +14% (19 values); optical permittivity −6 to −3% (3 values).", "Most alloys' measured values are films' or resonators', and laboratories differ by up to about half, so that error may not all be the method's. Strained films, GaN's piezoelectric constants and hosts other than AlN, GaN and ZnO weren't checked against measurements.", "Against denser k-meshes, in three alloys, the semilocal permittivities, stiffnesses and e33 moved by 0.2% at most, and the shears' e by under 2%.", "In 8 polar cells VASP, along our DFT code's patterns of shifts, differed on average by 12.6% in the ions' part of ε33, 1.2% in e33 and 0.3% in C33.", "In 12 nitride alloys, the standard deviation between two or three quasi-random arrangements was 0 to 8% in e33, 1 to 12% in d33f and 0 to 5% in ε33."], "phases": {"wurtzite": {"static_permittivity_33": {"r²SCAN+rVV10": 17.34, "r²SCAN": 17.42, "PBEsol": 19.05, "LDA": 18.99}, "static_permittivity_11": {"r²SCAN+rVV10": 13.44, "r²SCAN": 13.51, "PBEsol": 14.06, "LDA": 13.87}, "optical_permittivity_33": {"r²SCAN+rVV10": 5.86, "r²SCAN": 5.82, "PBEsol": 6.51, "LDA": 6.47}, "optical_permittivity_11": {"r²SCAN+rVV10": 5.71, "r²SCAN": 5.67, "PBEsol": 6.28, "LDA": 6.26}, "e33_C_per_m2": {"r²SCAN+rVV10": 2.59, "r²SCAN": 2.49, "PBEsol": 2.97, "LDA": 3.17}, "e31_C_per_m2": {"r²SCAN+rVV10": -0.57, "r²SCAN": -0.55, "PBEsol": -0.58, "LDA": -0.62}, "e15_C_per_m2": {"r²SCAN+rVV10": -0.36, "r²SCAN": -0.32, "PBEsol": -0.37, "LDA": -0.41}, "d33f_pm_per_V": {"r²SCAN+rVV10": 14.71, "r²SCAN": 13.97, "PBEsol": 19.89, "LDA": 20.81}, "e31f_C_per_m2": {"r²SCAN+rVV10": -2.23, "r²SCAN": -2.09, "PBEsol": -2.8, "LDA": -3.06}, "thickness_coupling_kt2_percent": {"r²SCAN+rVV10": 19.9, "r²SCAN": 18.4, "PBEsol": 26.0, "LDA": 28.2}, "C33_GPa": {"r²SCAN+rVV10": 176, "r²SCAN": 178, "PBEsol": 149, "LDA": 152}, "C11_GPa": {"r²SCAN+rVV10": 200, "r²SCAN": 199, "PBEsol": 195, "LDA": 203}, "C12_GPa": {"r²SCAN+rVV10": 112, "r²SCAN": 107, "PBEsol": 112, "LDA": 120}, "C13_GPa": {"r²SCAN+rVV10": 112, "r²SCAN": 110, "PBEsol": 111, "LDA": 117}, "C44_GPa": {"r²SCAN+rVV10": 81, "r²SCAN": 81, "PBEsol": 78, "LDA": 80}, "sound_speed_along_c_km_per_s": {"r²SCAN+rVV10": 7.34, "r²SCAN": 7.34, "PBEsol": 7.01, "LDA": 7.09}, "gap_eV": {"r²SCAN+rVV10": 2.33, "r²SCAN": 2.36, "PBEsol": 1.96, "LDA": 2.0, "HSE06": 3.08}, "lattice_constants_A": {"r²SCAN+rVV10": [3.465, 5.02], "r²SCAN": [3.471, 5.035], "PBEsol": [3.468, 4.977], "LDA": [3.44, 4.926]}, "what_explains_them_in_r²SCAN+rVV10": {"c_over_a": 1.449, "mean_u": 0.4082, "least_and_most_buckling_of_a_column_A": [0.14, 0.65], "volume_per_cation_site_A3": 26.09, "density_g_per_cm3": 4.082, "by_element": {"Al": {"coordination": 3.9, "bond_A": 1.937, "bader_charge_e": 2.47, "born_charge_11_33_e": [2.67, 2.77], "shift_against_N_pm_per_MV_per_cm": 0.4, "shift_against_N_pm_per_percent_of_strain": 1.3}, "La": {"coordination": 4.3, "bond_A": 2.383, "bader_charge_e": 1.82, "born_charge_11_33_e": [3.87, 3.87], "shift_against_N_pm_per_MV_per_cm": 0.6, "shift_against_N_pm_per_percent_of_strain": 1.58}, "Sc": {"coordination": 4.0, "bond_A": 2.125, "bader_charge_e": 1.89, "born_charge_11_33_e": [3.04, 3.43], "shift_against_N_pm_per_MV_per_cm": 0.68, "shift_against_N_pm_per_percent_of_strain": 2.21}, "N": {"coordination": 3.4, "bond_A": 1.988, "bader_charge_e": -2.22, "born_charge_11_33_e": [-2.96, -3.12]}}, "mean_stress_in_the_plane_GPa": 5.3, "effective_polar_frequency_11_33_per_cm": [458, 397], "ions'_part_of_the_permittivity_33": {"linear": 11.48, "between fields of ±1 MV/cm": 11.43}, "with_the_ions_clamped": {"e33_C_per_m2": -0.46, "C33_GPa": 313}, "ions'_part_of_e33_C_per_m2": {"linear": 3.05, "between strains of ±0.5%": 3.07}}}}, "changes": {"from": "Al0.75Sc0.25N with La on 16.7% of the cation sites, as a (0001) film at 0% biaxial strain", "the wurtzite phase's static permittivity along c": {"r²SCAN+rVV10": 1.3, "r²SCAN": 1.21, "PBEsol": 2.04, "LDA": 2.3, "methods_agree_on_the_sign": "yes"}, "the wurtzite phase's e33, in C/m²": {"r²SCAN+rVV10": 0.6, "r²SCAN": 0.56, "PBEsol": 0.81, "LDA": 0.9, "methods_agree_on_the_sign": "yes"}, "the wurtzite phase's d33 with its plane clamped, in pm/V": {"r²SCAN+rVV10": 5.47, "r²SCAN": 4.96, "PBEsol": 8.82, "LDA": 9.56, "methods_agree_on_the_sign": "yes"}, "the wurtzite phase's thickness coupling kt², in %": {"r²SCAN+rVV10": 8.4, "r²SCAN": 7.6, "PBEsol": 12.3, "LDA": 13.5, "methods_agree_on_the_sign": "yes"}, "the wurtzite phase's C33, in GPa": {"r²SCAN+rVV10": -39, "r²SCAN": -37, "PBEsol": -46, "LDA": -50, "methods_agree_on_the_sign": "yes"}}, "r²SCAN+rVV10_structure_of_the_wurtzite_phase": {"cell_A": [[10.394, 0.0, 0.0], [0.0, 12.002, 0.0], [0.0, 0.0, 10.039]], "fractional_positions": {"Al": "0.0027 0.0007 0.0073; 0.1654 0.2388 0.0202; 0.9896 0.1473 0.2493; 0.1754 0.4156 0.2275; 0.9955 0.9929 0.5028; 0.9978 0.1457 0.7574; 0.0057 0.4843 0.0201; 0.1618 0.9259 0.2569; 0.0275 0.5095 0.5044; 0.1584 0.7600 0.5164; 0.9992 0.6754 0.7674; 0.1568 0.9226 0.7525; 0.3475 0.1647 0.2573; 0.4961 0.3993 0.2700; 0.5163 0.2471 0.4996; 0.3455 0.5011 0.0209; 0.4928 0.7599 0.0116; 0.4968 0.9278 0.2507; 0.4783 0.7614 0.4970; 0.4899 0.9195 0.7643; 0.8513 0.2383 0.0075; 0.6704 0.1727 0.2431; 0.8436 0.2292 0.4995; 0.6771 0.1570 0.7652; 0.8275 0.7621 0.0075; 0.8336 0.9290 0.2458; 0.6288 0.5059 0.4651; 0.8450 0.9190 0.7754", "La": "0.1547 0.2547 0.4731; 0.1823 0.4172 0.7688; 0.0071 0.6723 0.2352; 0.6672 0.0159 0.5033; 0.8460 0.3998 0.7191; 0.6761 0.4831 0.0210; 0.8248 0.7454 0.5029; 0.6519 0.6680 0.7543", "Sc": "0.1683 0.7595 0.9777; 0.3212 0.0008 0.0038; 0.4944 0.2516 0.9871; 0.3301 0.9913 0.4873; 0.3299 0.1571 0.7403; 0.5016 0.4104 0.7106; 0.3326 0.6872 0.2413; 0.3375 0.5205 0.4709; 0.3309 0.6785 0.7377; 0.6679 0.0003 0.9886; 0.8510 0.3912 0.2776; 0.6486 0.6826 0.2366", "N": "0.0034 0.9971 0.1946; 0.1713 0.2385 0.2134; 0.9757 0.1380 0.4345; 0.1722 0.4447 0.4262; 0.9965 0.9925 0.6980; 0.1481 0.2255 0.7081; 0.0044 0.1583 0.9541; 0.1780 0.4142 0.0088; 0.0069 0.4788 0.2043; 0.1842 0.7846 0.1789; 0.0221 0.6647 0.4674; 0.1464 0.9125 0.4485; 0.0157 0.5313 0.6947; 0.1520 0.7639 0.7189; 0.9880 0.6556 0.9663; 0.1505 0.9300 0.9395; 0.3294 0.0076 0.2192; 0.5016 0.2502 0.1984; 0.3704 0.1611 0.4489; 0.4909 0.4004 0.4586; 0.3271 0.9876 0.7070; 0.5234 0.2299 0.6948; 0.3194 0.1707 0.9524; 0.4770 0.4192 0.9307; 0.3531 0.4951 0.2124; 0.4905 0.7778 0.1952; 0.3162 0.6984 0.4569; 0.4927 0.9068 0.4355; 0.3506 0.5178 0.6767; 0.4850 0.7789 0.6856; 0.3472 0.6603 0.9619; 0.4871 0.9089 0.9514; 0.6611 0.0107 0.2113; 0.8403 0.2266 0.1934; 0.6775 0.2046 0.4275; 0.9049 0.3823 0.4753; 0.6661 0.9923 0.7522; 0.8350 0.1986 0.6857; 0.6841 0.1795 0.9511; 0.8706 0.3930 0.9641; 0.6646 0.4818 0.2627; 0.8146 0.7761 0.2014; 0.6101 0.6610 0.4455; 0.8501 0.9222 0.4327; 0.6633 0.4927 0.6522; 0.8502 0.7651 0.7406; 0.6601 0.6850 0.9957; 0.8490 0.9191 0.9639"}}, "run_times": ["one phase's search with PET-MAD, and its r²SCAN+rVV10 relaxations in our DFT code, 2 runs (96 atoms): 244 to 362 s each on 4 vCPUs (AMD EPYC).", "one phase's r²SCAN+rVV10 relaxations in our DFT code as a clamped film, with starts and steps from PET-MAD (96 atoms): 178 s on 8 vCPUs (AMD EPYC).", "r²SCAN+rVV10 relaxations and responses to fields and strains, for 1 phase, in our DFT code (96 atoms): 1,155 s on 16 vCPUs (AMD EPYC).", "the phases relaxed again in r²SCAN, in our DFT code, with steps from PET-MAD (96 atoms): 92 s on 8 vCPUs (AMD EPYC).", "r²SCAN relaxations and responses to fields and strains, for 1 phase, in our DFT code (96 atoms): 529 s on 16 vCPUs (AMD EPYC).", "the phases relaxed again in PBEsol, in our DFT code, with steps from PET-MAD (96 atoms): 147 s on 8 vCPUs (Intel Xeon).", "PBEsol relaxations and responses to fields and strains, for 1 phase, in our DFT code (96 atoms): 2,085 s on 16 vCPUs (Intel Xeon).", "the phases relaxed again in LDA, in our DFT code, with steps from PET-MAD (96 atoms): 137 s on 8 vCPUs (Intel Xeon).", "LDA relaxations and responses to fields and strains, for 1 phase, in our DFT code (96 atoms): 389 s on 16 vCPUs (AMD EPYC).", "HSE06 single points in our DFT code, with a search for lower electronic states (96 atoms): 240 s on 16 vCPUs (Intel Xeon 6975P-C)."]}